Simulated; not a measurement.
{"formula": "CuIrS4", "space_group": "P2_1/c", "property": "Mössbauer parameters", "of": {"nucleus": "193Ir"}, "method": {"name": "r²SCAN", "program": "dft", "known_error": "These runs use's own PAW data, which differ from the ground state's."}, "notes": ["Spin–orbit coupling is left out, which can move the gradients at and beside Ir. In our tests it moved some heavy elements' by next to nothing, and Bi's in Bi₂Se₃ by over half.", "Where the asymmetry is near 1, the signs and Vzz's axis say little.", "The remaining notes are on the crystal's structure and ground state.", "r²SCAN puts Cu's and Ag's filled d levels too high, so such a compound's gap is typically 0.6 to 1.1 eV too narrow, and can close."], "values": {"sites": {"Ir": {"isomer_shift_mm_per_s": -0.87, "quadrupole_splitting_mm_per_s": -0.95, "Vzz_1e21_V_per_m2": -5.53, "asymmetry": 0.85, "Vzz_axis": "at 67° to its shortest bond (to S)"}}}, "structure": {"cell": {"a": 5.797, "b": 5.716, "c": 5.707, "beta": 91}, "sites": [["Cu", "2a", 0, 0, 0], ["Ir", "2d", 0.5, 0, 0.5], ["S", "4e", 0.1094, 0.1009, 0.3954], ["S", "4e", 0.397, 0.6158, 0.3833]], "relaxed_in": "r²SCAN", "starting_structure": "a calculated one from the Alexandria database"}, "ground_state": {"method": "r²SCAN", "program": "dft", "energy_above_hull_meV_per_atom": 55, "magnetic_order": "none"}, "notes_on_the_results": {"notes": ["The parameters are for atoms at rest. Velocities are for the γ ray of 73 keV. The splitting has the sign of eQVzz, for the ground level's tabulated quadrupole moment Q of +751 mb (Stone, IAEA, INDC(NDS)-0833, 2021).", "By Löwdin's projections in the DFT code, Ir's d orbitals hold 7.85 electrons, and dxy + dx²−y² − (dxz + dyz)/2 − dz² is −0.13, with z along the axis of Vzz. These counts move charge from anions to cations, so they compare only between sites with like neighbours, and to about 0.03 electron. A positive imbalance makes Vzz more positive, but uneven p orbitals, which aren't counted, often outweigh it.", "The isomer shift is against Ir metal, from the density at the nucleus by a straight line that is fitted to the measured shifts of 7 sites. So few sites make the known error itself unsure, and five of them are complex ions, which we calculated in salts of our own choice."]}, "run_times": {"this_property": ["r²SCAN single point with electric field gradients (12 atoms, 1,008 k-points): 2.0 min on 4 vCPUs (Intel Xeon).", "r²SCAN single point with electric field gradients on a coarser k-mesh as a check (12 atoms, 432 k-points): 28 s on 4 vCPUs (Intel Xeon).", "r²SCAN single point (12 atoms, 432 k-points): 16 s on 16 vCPUs (AMD EPYC).", "Together these used 14 vCPU-minutes."]}}